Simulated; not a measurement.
{"formula": "Bi2GeSe4", "space_group": "R-3m", "property": "quasiparticle band gap", "method": {"name": "G₀W₀ from r²SCAN, without phonons or spin–orbit coupling, but for the values that name the coupling", "program": "dft", "known_error": "In our tests on nine simple compounds of Tl, Pb or Bi, G₀W₀ from r²SCAN was 0.3 eV too wide on average with spin–orbit coupling."}, "notes": ["For the gap with spin–orbit coupling, each band edge is moved as the coupling moves it in r²SCAN.", "The DFT code gives the quasiparticle levels, and our own scripts extrapolate them in plane waves and k-points and interpolate them onto a denser mesh of k-points.", "Coordinates of k are in the reciprocal axes of the conventional cell.", "The remaining notes are on the crystal's structure and ground state.", "The ground state's two gaps alone don't show whether spin–orbit coupling has inverted the bands."], "values": {"band_gap_eV": 0.86, "gap_type": "direct", "valence_top_at": "zone-boundary point k = (0, 0, 1.5)", "conduction_bottom_at": "zone-boundary point k = (0, 0, 1.5)", "least_direct_gap_eV": 0.86, "numerical_error_eV": 0.07, "quasiparticle_weight_at_valence_top": 0.76, "quasiparticle_weight_at_conduction_bottom": 0.79, "gap_between_the_same_states_in_r²SCAN_eV": 0.69, "gap_between_the_same_states_with_bare_exchange_eV": 4.5, "band_gap_with_spin_orbit_eV": 0.38, "least_direct_gap_with_spin_orbit_eV": 0.38}, "structure": {"cell": {"a": 4.092, "c": 39.115}, "sites": [["Bi", "6c", 0, 0, 0.4237], ["Ge", "3a", 0, 0, 0], ["Se", "6c", 0, 0, 0.1307], ["Se", "6c", 0, 0, 0.2935]], "relaxed_in": "r²SCAN+rVV10", "starting_structure": "a calculated one from the Alexandria database"}, "ground_state": {"method": "r²SCAN+rVV10", "program": "dft", "energy_above_hull_meV_per_atom": 27, "band_gap_eV": 0.66, "band_gap_with_spin_orbit_eV": 0.2, "magnetic_order": "none"}, "notes_on_the_results": {"notes": ["G₀W₀ starts from r²SCAN without rVV10, whose gap on this structure is 0.69 eV.", "On 64 k-points, with the screening and the empty bands cut off at 100 eV, G₀W₀'s gap is an unconverged 0.77 eV. Extrapolating the mesh, from 25 and 64 points, changes that by −0.04 eV. Extrapolating the basis, by runs with harder PAW files and cutoffs of up to 260 eV on a coarser mesh, and by a remainder that is fitted to higher cutoffs in small cells, changes it by +0.13 eV. An edge lies between the mesh's points, where the correction is interpolated. The numerical error is about ±0.07 eV, mostly from the basis.", "With the coupling, r²SCAN's least direct gap is 0.21 eV. Its bands are taken not to be inverted, since the states on the gap's two sides don't exchange their weights on the elements."]}, "run_times": {"this_property": ["G₀W₀@r²SCAN quasiparticle energies with their ground state, 5 runs (7 atoms): from 7 s (4 k-points, 483 bands, 100 eV screening cutoff) to 91 s (4 k-points, 1,862 bands, 260 eV screening cutoff) on 4 vCPUs (AMD EPYC), summing to 2.9 min.", "G₀W₀@r²SCAN quasiparticle energies with their ground state (7 atoms, 64 k-points, 483 bands, 100 eV screening cutoff): 17 s on 16 vCPUs (AMD EPYC).", "r²SCAN+rVV10 single point with band energies (7 atoms, 128 k-points, bands at 8 k-points): 7 s on 4 vCPUs (AMD EPYC).", "r²SCAN single point, 2 runs (7 atoms): 9 s (64 k-points) and 13 s (256 k-points) on 4 vCPUs (AMD EPYC).", "r²SCAN single point with band energies, 2 runs (7 atoms, 64 k-points): 7 s (bands at 3 k-points) and 14 s (bands at 49 k-points) on 4 vCPUs (AMD EPYC).", "r²SCAN+SOC single point with band energies (7 atoms, 64 k-points, with a search for the band edges over many further k-points): 11 s on 16 vCPUs (AMD EPYC).", "r²SCAN+SOC single point with band energies (7 atoms, 64 k-points, bands at 8 k-points): 14 s on 4 vCPUs (AMD EPYC).", "r²SCAN single point with band energies (7 atoms, 64 k-points, bands at 8 k-points): 7 s on 4 vCPUs (AMD EPYC).", "Together these used 24 vCPU-minutes."]}}